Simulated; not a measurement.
{"formula": "BaZn2O3", "space_group": "Immm", "property": "spin–orbit splittings at the band edges", "method": {"name": "r²SCAN with spin–orbit coupling", "program": "dft", "known_error": "In our tests on 11 semiconductors with no atom heavier than tellurium, r²SCAN's split-off energies were typically 5% under the measured ones (in Carrier and Wei, arXiv:cond-mat/0403409), while its gaps are usually too narrow, and its spin splittings have had only one test against measurement (Sakano et al., arXiv:1205.3005)."}, "notes": ["The bands, and so the gap, were made self-consistent with spin–orbit coupling, with no atom moved.", "The crystal has an inversion, which with time reversal keeps every level twofold, so no band's spins are split.", "Coordinates of k are in the reciprocal axes of the conventional cell.", "The remaining notes are on the crystal's structure and ground state.", "The gap of an oxide of Zn, Cd, In or tetravalent Sn in r²SCAN is often half the real one."], "values": {"r²SCAN_gap_without_the_coupling_eV": 2.11, "r²SCAN_gap_with_the_coupling_eV": 2.11, "valence_top_at": "zone-boundary point k = (0.5, 0.5, 0)", "conduction_bottom_at": "Γ", "valence_spin_splitting_meV": 0, "valence_spin_splitting_coefficient_α_eV_Å": 0, "conduction_spin_splitting_meV": 0, "conduction_spin_splitting_coefficient_α_eV_Å": 0}, "structure": {"cell": {"a": 3.531, "b": 4.31, "c": 10.469}, "sites": [["Ba", "2a", 0, 0, 0], ["Zn", "4i", 0, 0, 0.3111], ["O", "2c", 0.5, 0.5, 0], ["O", "4j", 0.5, 0, 0.2146]], "relaxed_in": "r²SCAN", "starting_structure": "a calculated one from the Alexandria database"}, "ground_state": {"method": "r²SCAN", "program": "dft", "energy_above_hull_meV_per_atom": 23, "magnetic_order": "none"}, "notes_on_the_results": {"notes": ["Without the coupling, neither edge is a threefold level that lies clear of the other bands, so no split-off energy is given."]}, "run_times": {"this_property": ["r²SCAN+SOC single point with band energies (6 atoms, 128 k-points, with a search for the band edges): 23 s on 16 vCPUs (Intel Xeon)."]}}